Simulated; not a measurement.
{"formula": "C12H10MnN4O10", "space_group": "C2/c", "property": "lattice thermal conductivity", "of": {"temperature_K": 300}, "method": {"name": "the phonons' Boltzmann equation with three-phonon, four-phonon and isotope scattering but none by spins, and wave-like tunnelling between branches, on forces from r²SCAN+rVV10", "program": "The DFT code, phono3py 4.13 and FourPhonon 1.3, with our own scripts for the force constants", "known_error": "In our tests near 300 K, some in PBEsol, crystals that were too anharmonic for this method or had imaginary modes came out at 0.3 to 4 times the measured value."}, "notes": ["The forces are those of the antiferromagnetic state that was calculated, at 0 K. Heat that the spins carry is left out, and so is their scattering of phonons. That scattering would lower the lattice's part, above all where the spins are disordered. In our test at 300 K, MnF₂, MnO and MnTe, and NiO and Fe₂O₃ with a U, came out at 0.7 to 1.4 times their measured conductivities, but Cr₂O₃ at 3.4 times.", "An element's sites are numbered in the order in which the structure lists them.", "Wavevectors q are in the reciprocal axes of the conventional cell.", "The remaining notes are on the crystal's structure and ground state.", "Without a U, the gap in r²SCAN+rVV10 of a compound with moments on an open d shell can be several times too narrow.", "r²SCAN+rVV10 can choose the wrong magnetic order, or give one to a crystal that really has none."], "caution": "Some of these results are doubtful; see the notes after them.", "values": {"conductivity_W_per_m_K": null}, "structure": {"cell": {"a": 14.279, "b": 8.247, "c": 12.837, "beta": 114.11}, "sites": [["Mn", "4e", 0, 0.0112, 0.25], ["C", "8f", 0.0085, 0.1873, 0.9542], ["C", "8f", 0.0174, 0.2754, 0.4687], ["C", "8f", 0.0568, 0.3183, 0.1514], ["C", "8f", 0.1161, 0.1336, 0.9784], ["C", "8f", 0.1599, 0.1885, 0.6743], ["C", "8f", 0.185, 0.2819, 0.5989], ["O", "8f", 0.0851, 0.2071, 0.2245], ["O", "8f", 0.0789, 0.4654, 0.1697], ["O", "8f", 0.1278, 0.0401, 0.9071], ["O", "8f", 0.1427, 0.4405, 0.872], ["O", "8f", 0.186, 0.1846, 0.0687], ["N", "8f", 0.0631, 0.1453, 0.6478], ["N", "8f", 0.1139, 0.3253, 0.4977], ["H", "8f", 0.1196, 0.516, 0.289], ["H", "8f", 0.1365, 0.4676, 0.4222], ["H", "8f", 0.2174, 0.1519, 0.7568], ["H", "8f", 0.2174, 0.3905, 0.9029], ["H", "8f", 0.2628, 0.3237, 0.6215]], "relaxed_in": "r²SCAN+rVV10", "starting_structure": "a measured one from the Crystallography Open Database"}, "ground_state": {"method": "r²SCAN+rVV10", "program": "dft", "energy_above_hull_meV_per_atom": 192, "magnetic_order": "antiferromagnetic", "kind_of_order_is_decided_in_this_method": false}, "notes_on_the_results": {"notes": ["The conductivity isn't settled, since the calculation gives its phonons a mean width of 11.4% of their frequencies, which is too wide for the method, whose limit is 8%. That width may be the method's error, since the crystal has stiff bonds, with phonons up to 3195 cm⁻¹, and where such bonds swing, as in a molecular ion, this method can overstate four-phonon scattering. Without four-phonon scattering, whose calculated rates are unsure once they are so high, the mean width would be 2.7%. The fitted force constants give no imaginary phonon.", "Much of the heat would pass by tunnelling between modes, which this method overestimates in a crystal of weakly bound layers, chains or molecules. The solution itself came to 1.09 W/(m K), as a mean over directions. That and the figures below may be far off, and count as no values. In our tests, crystals that were too anharmonic mostly came out at 0.4 to 0.9 times their measured conductivities, but CuI at 4 times. The force constants were fitted to the forces in 70 randomly displaced supercells, with Born charges found by perturbation theory with PBEsol+U, on the crystal as relaxed in that, with a U of 3.9 eV on Mn.", "By direction, the solution came to 1.07 W/(m K) along a, 0.80 along b and 1.28 along c, and its principal values are 0.80, 1.05 and 1.41. The lowest lies along b. The lowest isn't settled, since much of it is tunnelling between modes, which this method overestimates across weakly bound layers or chains. The middle principal value, 1.05, may be too high, since 62% of it is tunnelling between modes, which this method overestimates across weakly bound chains or molecules.", "The heat capacity is 1.91 MJ/(m³ K). In displacements as large as classical thermal motion's, the cubic forces are 13% of the harmonic ones. The strongest bonds set that figure, which says little of a loosely held atom. Over all the modes, most of which carry little heat, the phonons' widths are on average 11.4% of their frequencies, and would be 2.7% without four-phonon scattering. Four-phonon collisions make 36% of the scattering of those that carry the heat.", "Half of the heat is carried by phonons below 36 cm⁻¹, and nine tenths below 138, in a spectrum that reaches 3195 and whose widest gap runs from 2775 to 3178. Half is carried by free paths of over 11 nm, in modes that hold 0.30% of the heat capacity. Half is carried by phonons that are faster than 2.4 km/s, and half by those that live longer than 5.2 ps. These medians follow whichever modes still carry the heat, so more scattering can raise them.", "By frequency, in steps of 25 cm⁻¹ from zero, the shares of the heat are 17, 54, 11, 3, 3, 1, 2, 1, 1 and 1%, with 5% above 250. By branch, counted from the lowest at each wavevector, the first 6 carry 34, 26, 16, 5, 1 and 1%, and the other 216 together 18%.", "These are the 8 modes with the largest shares of the heat on this mesh of 90 wavevectors, each with its number of equivalent wavevectors, its frequency, speed and lifetime, and their joint share: branch 3 at q = (1/3, 0, −1/3), ×2, 42 cm⁻¹, 3.7 km/s, 6.6 ps, 6.7%; branch 1 at q = (0, 1/5, 0), ×2, 21 cm⁻¹, 2.4 km/s, 18 ps, 6.6%; branch 2 at q = (1/3, 0, 0), ×2, 25 cm⁻¹, 2.8 km/s, 12 ps, 5.9%; branch 1 at q = (1/3, 1/5, 0), ×4, 29 cm⁻¹, 2.6 km/s, 7.5 ps, 5.7%; branch 2 at q = (0, 1/5, 0), ×2, 25 cm⁻¹, 2.9 km/s, 9.4 ps, 4.9%; branch 1 at q = (0, 1/5, 1/3), ×4, 27 cm⁻¹, 2.3 km/s, 7.8 ps, 4.9%; branch 3 at q = (0, 0, 1/3), ×2, 46 cm⁻¹, 3.5 km/s, 5.3 ps, 4.7%; branch 1 at q = (1/3, 0, −1/3), ×2, 24 cm⁻¹, 2.2 km/s, 12 ps, 4.1%. The modes nearest Γ also stand for the longer waves that the mesh misses, so their shares, and those of the lowest frequencies, depend on the mesh. The four-phonon rates are sampled at random, so the lifetime and share of a mode that is scattered mostly that way can be far off.", "It would be 41% higher without four-phonon scattering, the same with one isotope of each element, and the same by relaxation times. Tunnelling between modes gives 67% of it, or 0.73 W/(m K), which is left out of the shares of the heat above. Our own correction for the longest sound waves, which phono3py's mesh samples poorly, gives 9% of the conductivity. In grains of 100 nm, whose walls scatter every phonon, it is 1.03 W/(m K), or 94% as much. That includes 0.73 W/(m K) of tunnelling, which was calculated again with the walls' scattering added to the modes' widths. Of the heat in those grains, tunnelling aside, half is carried below 41 cm⁻¹ and nine tenths below 160, and the lowest three branches carry 72%. Tunnelling isn't calculated again for the mean values without four-phonon scattering and with one isotope of each element, but is held at 0.73 W/(m K).", "By the fitted force constants, the lowest optical mode at Γ is 41 cm⁻¹, with 50% of its kinetic energy on O (21% on O2), 23% on C, 13% on Mn and 11% on N; and the lowest mode of the waves that double the cell, at the zone-boundary point q = (1, 0, 0), is 34 cm⁻¹, with 49% of its kinetic energy on O (18% on O1 and 10% on O5), 21% on C, 15% on Mn and 12% on N. Under 40 cm⁻¹ the fit can be off by tens of cm⁻¹, and can hide a weak instability. A mode can be low because its atoms are heavy, so these shares needn't show which atom is held most loosely.", "At 300 K its phonons are strongly damped. Heat then also shifts their frequencies, which is left out, and can change the value by a third or more. The widths and the four-phonon share may be too high, and the conductivity too low, since the crystal has stiff bonds, with phonons up to 3195 cm⁻¹, and where such bonds swing, as in a molecular ion, this method can overstate four-phonon scattering. Hydrogen's zero-point motion is large, and its effect on the force constants is left out. In our test, r²SCAN gave LiH 1.5 times its measured conductivity, and NaH 3 times a pressed pellet's.", "In its harmonic spectrum, by frozen waves, a mode at Γ or on the zone's boundary is too soft, beside the calculation's noise, to be sure of its frequency or that it's real.", "The remaining notes are on the crystal's structure and ground state.", "Its volume ends 5% smaller than in the measured structure from which it began. The calculation leaves out thermal and zero-point expansion.", "The magnetic order is undecided, since the lowest states are too close to rank with confidence.", "The gap depends on the order: in r²SCAN+rVV10 and on the same k-points, another state, with a net moment of 5.0 μB per formula unit, has a gap that is 0.09 eV narrower."]}, "run_times": {"this_property": ["Drawing of randomly displaced supercells: 18 s on 4 vCPUs (AMD EPYC).", "r²SCAN+rVV10 single point, 74 runs (spin-polarised): from 23 s (222 atoms, 4 k-points) to 6.5 min (370 atoms, 2×2×2 k-mesh) on 16 vCPUs, summing to 2.3 h.", "PBEsol+U single point (74 atoms, 15 k-points, spin-polarised): 21 s on 16 vCPUs (Intel Xeon).", "PBEsol+U relaxation, 3 runs (74 atoms, spin-polarised): from 25 s (15 k-points, 2 steps) to 92 s (15 k-points, 13 steps) on 16 vCPUs (Intel Xeon), summing to 3.1 min.", "PBEsol+U single point with band energies, 2 runs (74 atoms, 63 k-points, spin-polarised): 1.9 min (bands at 35 k-points) and 3.2 min (bands at 59 k-points) on 16 vCPUs (Intel Xeon).", "PBEsol+U DFPT permittivity and Born charges with their ground state (74 atoms, 24 k-points, further k-points of its own for the field's response, spin-polarised): 2.6 min on 16 vCPUs (Intel Xeon).", "phono3py and FourPhonon, phonon Boltzmann transport with three-phonon scattering and randomly sampled four-phonon processes, after a fit of force constants to given forces (74 atoms, 90 three-phonon q-points): 57 min on 32 vCPUs (Intel Xeon).", "Together these used 71 vCPU-hours."]}}